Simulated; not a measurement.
{"material": "amorphous Ca₀.₈Ti₀.₂O₁.₂ on 4H-SiC", "family": "amorphous insulators on GaN and silicon carbide", "design": {"channel": "4H-SiC", "host": "Ca", "guest": "Ti", "share": 0.2, "nitrogen": 0}, "what": "one cell of amorphous Ca₀.₈Ti₀.₂O₁.₂", "formula": "Ca40Ti10O60", "method": "Quenched from the melt with the learned potential PET-MAD, which also gave the vibrations, and relaxed with its cell in r²SCAN (our DFT code). The gap with vibrations is from one snapshot, so its difference from the gap at rest is noisy. A gap is at Γ. It passes over one filled level for every 20 anions, and up to as many empty ones that are spread over fewer than ten atoms. The optical permittivity is from r²SCAN in VASP.", "check_against_measurements": {"summary": "Barriers for holes were compared with 18 photoemission values from three groups, mostly of simple oxides on GaN. A change of insulator within one group's values was 0.63 eV off, against 1.03 eV for predicting no change, but among the metal oxides alone it was hardly better than predicting no change. Barriers for electrons failed the same check (1.6 eV off, no better than no change), and oxynitrides, the interface's own dipole and the other properties are unchecked.", "properties": {"barrier for holes": {"bar": "missed, with an error in a change of 0.63 eV, where 0.5 was allowed and predicting no change gives 1.03", "least_change_taken_as_resolved": "0.65 eV"}}, "failed": {"barrier for electrons": "an error in a change of 1.63 eV, against a bar of 0.50 and 1.60 for predicting no change"}}, "known_limit": "Against 12 measured cases on GaN and SiC, ten of this method's conduction edges were within about 0.8 eV, as often high as low. MgO's was about 3 eV too low, and that of an oxide of Al and Ti 1.5 eV too high. So a change in the barrier for electrons between insulators was no better than predicting none.", "caveats": ["By our own rule, a cell is partly crystallised if its cations' strongest Bragg peak is over half a perfect crystal's. Glassy ones have 0.15 to 0.4 of it, and some lie between.", "The hybrid's gaps of these glasses can miss those of real films by about 2 eV either way. Silica's is 9.9 eV against a measured 8.9 (Afanas'ev and Stesmans, 2000), and MgO's barriers on GaN are 2.3 eV for holes and 0.1 for electrons, against a measured 1.2 and 2.8 (Supardan and colleagues, 2019)."], "quench_ps": 14.1, "partly_crystallised": false, "density_g_cm3": 2.909, "optical_permittivity_zz": 3.249, "gap_ev": {"r2scan": 3.385, "hse06": 4.379, "dielectric_dependent_pbe0": 5.611, "dielectric_dependent_pbe0_with_vibrations": 5.661}, "cations": {"Ca": {"anions_around": 5.45, "median_bond_angstrom": 2.363}, "Ti": {"anions_around": 4.2, "median_bond_angstrom": 1.828}}, "largest_force_left_ev_angstrom": 0.174, "structure_from_learned_potential": {"lattice_angstrom": [[12.179, 0.0, 0.0], [0.0, 12.179, 0.0], [0.0, 0.0, 12.179]], "sites_fractional": [["Ca", 0.9915, 0.1678, 0.6843], ["O", 0.8028, 0.1046, 0.7228], ["O", 0.383, 0.8721, 0.695], ["Ca", 0.8124, 0.6204, 0.0403], ["O", 0.5114, 0.5963, 0.2463], ["Ca", 0.1864, 0.9089, 0.6225], ["O", 0.2371, 0.5494, 0.0945], ["O", 0.3251, 0.9672, 0.4928], ["Ca", 0.4703, 0.0353, 0.8532], ["O", 0.9625, 0.9531, 0.2638], ["Ti", 0.7644, 0.3, 0.126], ["O", 0.1425, 0.9697, 0.0051], ["Ti", 0.4268, 0.975, 0.5989], ["Ca", 0.728, 0.0928, 0.895], ["O", 0.7541, 0.3996, 0.3558], ["Ca", 0.2247, 0.1405, 0.0081], ["Ti", 0.4509, 0.615, 0.381], ["Ca", 0.8943, 0.7716, 0.2806], ["Ti", 0.0961, 0.6199, 0.1684], ["O", 0.8202, 0.8301, 0.5723], ["Ca", 0.5061, 0.7347, 0.6083], ["O", 0.5664, 0.4471, 0.7068], ["O", 0.1293, 0.747, 0.2352], ["Ca", 0.5076, 0.2579, 0.6953], ["O", 0.8594, 0.8216, 0.0936], ["Ca", 0.5321, 0.0672, 0.1288], ["O", 0.0402, 0.1561, 0.3997], ["Ca", 0.9923, 0.7645, 0.5628], ["O", 0.7755, 0.252, 0.9847], ["Ca", 0.3626, 0.3868, 0.495], ["O", 0.2778, 0.2792, 0.1341], ["O", 0.7188, 0.8, 0.332], ["Ca", 0.6196, 0.3457, 0.9108], ["Ca", 0.8204, 0.0564, 0.2067], ["Ca", 0.6065, 0.4368, 0.249], ["O", 0.5725, 0.1869, 0.8484], ["Ca", 0.5929, 0.7595, 0.1949], ["Ca", 0.3011, 0.1589, 0.2748], ["O", 0.3527, 0.3821, 0.6851], ["O", 0.3474, 0.7449, 0.9676], ["O", 0.9387, 0.6499, 0.418], ["Ti", 0.4365, 0.4869, 0.7615], ["Ca", 0.0435, 0.9286, 0.8526], ["O", 0.018, 0.3926, 0.4424], ["O", 0.9462, 0.616, 0.1675], ["Ca", 0.7313, 0.9405, 0.4573], ["Ca", 0.7205, 0.5596, 0.75], ["O", 0.4576, 0.4503, 0.9067], ["O", 0.4125, 0.1031, 0.6791], ["O", 0.4681, 0.1048, 0.3014], ["Ca", 0.2293, 0.6694, 0.6902], ["Ca", 0.6498, 0.4343, 0.5146], ["O", 0.8725, 0.2626, 0.5747], ["Ca", 0.9371, 0.4367, 0.6156], ["O", 0.8766, 0.2388, 0.2003], ["O", 0.5084, 0.3744, 0.3957], ["Ca", 0.5292, 0.7596, 0.8803], ["O", 0.752, 0.3444, 0.7674], ["O", 0.4144, 0.7569, 0.3952], ["O", 0.8657, 0.5579, 0.8769], ["O", 0.6315, 0.2535, 0.1756], ["Ca", 0.3198, 0.8978, 0.0764], ["Ca", 0.0251, 0.6316, 0.8254], ["O", 0.1834, 0.7336, 0.5273], ["Ti", 0.1109, 0.2788, 0.4554], ["O", 0.5614, 0.6042, 0.4838], ["Ti", 0.0672, 0.0103, 0.3532], ["O", 0.0734, 0.9214, 0.4683], ["Ca", 0.0456, 0.869, 0.1118], ["Ca", 0.7381, 0.878, 0.7309], ["O", 0.6393, 0.2419, 0.5706], ["Ti", 0.753, 0.8741, 0.0004], ["Ti", 0.7581, 0.2349, 0.6635], ["O", 0.7485, 0.0967, 0.3662], ["O", 0.3857, 0.053, 0.0121], ["Ca", 0.9135, 0.493, 0.3116], ["O", 0.2401, 0.3, 0.3848], ["Ca", 0.247, 0.1698, 0.7228], ["Ca", 0.7543, 0.6779, 0.485], ["O", 0.6367, 0.7233, 0.7348], ["Ca", 0.4697, 0.9334, 0.3576], ["O", 0.7485, 0.4503, 0.1045], ["Ca", 0.2358, 0.8205, 0.381], ["O", 0.6663, 0.7438, 0.0149], ["O", 0.3186, 0.538, 0.4038], ["O", 0.7099, 0.0019, 0.0701], ["O", 0.2334, 0.2654, 0.8734], ["Ca", 0.1645, 0.4001, 0.7464], ["O", 0.0001, 0.3308, 0.7679], ["O", 0.1182, 0.0426, 0.7304], ["Ca", 0.2673, 0.4313, 0.2463], ["O", 0.6174, 0.9283, 0.8738], ["O", 0.1073, 0.5144, 0.2715], ["O", 0.1946, 0.9954, 0.2769], ["O", 0.0836, 0.7872, 0.7409], ["Ca", 0.5965, 0.2083, 0.3721], ["O", 0.2133, 0.5539, 0.8588], ["O", 0.1476, 0.2638, 0.5968], ["Ca", 0.1224, 0.5733, 0.4545], ["O", 0.4743, 0.8935, 0.1802], ["O", 0.4082, 0.6276, 0.7261], ["Ca", 0.8871, 0.3723, 0.8924], ["O", 0.0864, 0.5483, 0.6522], ["O", 0.7875, 0.5341, 0.5905], ["O", 0.1026, 0.6989, 0.0074], ["Ca", 0.3012, 0.3879, 0.9858], ["O", 0.8469, 0.9114, 0.8862], ["Ti", 0.2396, 0.6442, 0.9759], ["Ca", 0.8577, 0.2453, 0.3898], ["O", 0.557, 0.9281, 0.5384]]}, "structure_after_r2scan": {"lattice_angstrom": [[11.809, -0.483, -0.307], [-0.483, 11.818, 0.248], [-0.307, 0.248, 12.474]], "sites_fractional": [["Ca", 0.0223, 0.2174, 0.7578], ["O", 0.7973, 0.0119, 0.6376], ["O", 0.3893, 0.8425, 0.6959], ["Ca", 0.8111, 0.6345, 0.0268], ["O", 0.4976, 0.5688, 0.2573], ["Ca", 0.1237, 0.9403, 0.6003], ["O", 0.2399, 0.58, 0.0729], ["O", 0.2921, 0.0156, 0.5446], ["Ca", 0.4635, 0.0169, 0.8911], ["O", 0.9617, 0.9664, 0.2308], ["Ti", 0.7563, 0.3375, 0.1151], ["O", 0.1378, 0.9773, 0.0119], ["Ti", 0.4161, 0.9748, 0.6214], ["Ca", 0.7312, 0.1313, 0.9276], ["O", 0.7554, 0.4225, 0.3914], ["Ca", 0.2163, 0.1481, 0.0001], ["Ti", 0.4554, 0.6087, 0.3885], ["Ca", 0.8884, 0.7811, 0.2887], ["Ti", 0.1185, 0.654, 0.1549], ["O", 0.81, 0.7598, 0.5989], ["Ca", 0.5072, 0.7355, 0.5971], ["O", 0.6085, 0.4391, 0.7407], ["O", 0.189, 0.7771, 0.2143], ["Ca", 0.5519, 0.2411, 0.7346], ["O", 0.7979, 0.8098, 0.1278], ["Ca", 0.5441, 0.0595, 0.1503], ["O", 0.0126, 0.1536, 0.3845], ["Ca", 0.9915, 0.7282, 0.5579], ["O", 0.7939, 0.3092, 0.9828], ["Ca", 0.357, 0.3645, 0.4969], ["O", 0.2998, 0.3063, 0.1087], ["O", 0.7121, 0.785, 0.3547], ["Ca", 0.4725, 0.2827, 0.0117], ["Ca", 0.8199, 0.0806, 0.2178], ["Ca", 0.6013, 0.41, 0.2808], ["O", 0.5601, 0.1835, 0.9008], ["Ca", 0.6066, 0.7277, 0.1771], ["Ca", 0.3203, 0.1689, 0.2685], ["O", 0.3916, 0.3439, 0.6833], ["O", 0.3412, 0.7959, 0.9472], ["O", 0.9392, 0.6363, 0.4036], ["Ti", 0.4602, 0.4658, 0.7584], ["Ca", 0.0671, 0.9099, 0.8531], ["O", 0.018, 0.3893, 0.4123], ["O", 0.9659, 0.6697, 0.1545], ["Ca", 0.7938, 0.9188, 0.4867], ["Ca", 0.7325, 0.6122, 0.7227], ["O", 0.4248, 0.4382, 0.8976], ["O", 0.4312, 0.0864, 0.7213], ["O", 0.4558, 0.0569, 0.3073], ["Ca", 0.2404, 0.7055, 0.6717], ["Ca", 0.6474, 0.4042, 0.5403], ["O", 0.9107, 0.2359, 0.5768], ["Ca", 0.9558, 0.4339, 0.5783], ["O", 0.8522, 0.2754, 0.2147], ["O", 0.5025, 0.3144, 0.4134], ["Ca", 0.512, 0.7587, 0.8686], ["O", 0.8222, 0.1996, 0.7811], ["O", 0.4343, 0.7557, 0.4094], ["O", 0.8504, 0.5804, 0.865], ["O", 0.6108, 0.2753, 0.1452], ["Ca", 0.3108, 0.8973, 0.1013], ["Ca", 0.0184, 0.6038, 0.7943], ["O", 0.1836, 0.776, 0.5048], ["Ti", 0.1068, 0.277, 0.4384], ["O", 0.5596, 0.5742, 0.4957], ["Ti", 0.0474, 0.0121, 0.3462], ["O", 0.9896, 0.9128, 0.4514], ["Ca", 0.9964, 0.8699, 0.0816], ["Ca", 0.7564, 0.8722, 0.7539], ["O", 0.6594, 0.2171, 0.5926], ["Ti", 0.7313, 0.8803, 0.0055], ["Ti", 0.7932, 0.1611, 0.6423], ["O", 0.7279, 0.0754, 0.371], ["O", 0.3859, 0.0802, 0.0422], ["Ca", 0.9155, 0.4956, 0.2819], ["O", 0.2312, 0.2993, 0.3594], ["Ca", 0.2654, 0.1744, 0.7051], ["Ca", 0.7574, 0.6266, 0.4654], ["O", 0.6162, 0.7403, 0.7384], ["Ca", 0.5586, 0.8982, 0.3494], ["O", 0.7582, 0.4873, 0.1468], ["Ca", 0.2868, 0.8765, 0.3903], ["O", 0.6455, 0.7338, 0.9972], ["O", 0.32, 0.5278, 0.4074], ["O", 0.7178, 0.0202, 0.0769], ["O", 0.2003, 0.2708, 0.8497], ["Ca", 0.1925, 0.4345, 0.7118], ["O", 0.0058, 0.4063, 0.7622], ["O", 0.1121, 0.0549, 0.7378], ["Ca", 0.2811, 0.4524, 0.2313], ["O", 0.631, 0.9356, 0.8859], ["O", 0.1193, 0.5363, 0.2512], ["O", 0.1914, 0.0201, 0.3109], ["O", 0.0807, 0.7873, 0.7222], ["Ca", 0.5655, 0.136, 0.4396], ["O", 0.2083, 0.5816, 0.8447], ["O", 0.1695, 0.2917, 0.5767], ["Ca", 0.1423, 0.6003, 0.4278], ["O", 0.5001, 0.8719, 0.1722], ["O", 0.3965, 0.5875, 0.6951], ["Ca", 0.824, 0.3967, 0.8194], ["O", 0.1042, 0.5667, 0.6096], ["O", 0.8011, 0.5002, 0.6148], ["O", 0.0992, 0.7301, 0.9855], ["Ca", 0.2494, 0.4183, 0.9616], ["O", 0.8635, 0.8908, 0.9268], ["Ti", 0.2321, 0.6793, 0.9542], ["Ca", 0.8401, 0.2533, 0.3978], ["O", 0.5303, 0.9528, 0.533]]}, "run_times": ["r²SCAN and HSE06 on the channel's crystal in our DFT code (8 atoms): 8 s on 16 vCPUs (Intel Xeon).", "melt, quench and vibrations of the glass with PET-MAD, 6 runs (110 atoms): 1,774 to 5,575 s each on 4 vCPUs (AMD EPYC).", "r²SCAN relaxation of the glass in our DFT code, 6 runs (110 atoms): 183 to 879 s each on 16 vCPUs (Intel Xeon).", "levels of the glass in our DFT code, once with HSE06 and twice with dielectric-dependent PBE0, 6 runs (110 atoms): 366 to 695 s each on 16 vCPUs (AMD EPYC, Intel Xeon).", "melt and quench of the insulator on the channel with PET-MAD, 10 runs (279 atoms): 782 to 3,190 s each on 16 vCPUs (AMD EPYC, Intel Xeon).", "r²SCAN relaxation of the stack in our DFT code, 10 runs (375 atoms): 190 to 573 s each on 16 vCPUs (AMD EPYC, Intel Xeon)."]}